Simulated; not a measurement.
{"formula": "CaGa", "space_group": "Cmcm", "property": "phonon-limited electrical resistivity", "method": {"name": "Harmonic phonons and their coupling to the electrons by linear response in r²SCAN, without spin–orbit coupling, and then the Boltzmann equation, whose result our own script scales to the converged plasma energy", "program": "dft", "known_error": "In our tests it gave 0.35 to 1.6 times the measured resistivities of 37 compounds, and typically 0.85 times."}, "notes": ["The mesh of phonons stands for a supercell 13 Å wide. The electrons' smearing of 0.4 eV, with which the phonons were calculated, can hide a weak charge-density wave. For the sums over the Fermi surface, the phonons and their coupling were interpolated onto a much denser mesh.", "The resistivity that is given without an axis is the inverse of the conductivity's mean over directions, the mean free path is a mean too, and the plasma energy a root mean square.", "In our tests on 20 superconductors, λ in r²SCAN was typically 1.5 times the value inferred from experiment."], "caution": "The crystal's structure or ground state is in some doubt; see the notes after the results.", "structure": {"cell": {"a": 4.11, "b": 11.474, "c": 4.366}, "sites": [["Ca", "4c", 0, 0.1455, 0.25], ["Ga", "4c", 0, 0.4335, 0.25]], "relaxed_in": "r²SCAN", "starting_structure": "a calculated one from the Materials Project"}, "values": {"resistivity_300K_microohm_cm": 43, "resistivity_by_axis_300K_microohm_cm": {"a": 23, "b": 99, "c": 62}, "resistivity_rise_300K_percent_per_K": 0.34, "resistivity_77K_microohm_cm": 9.2, "resistivity_of_8nm_wire_along_best_of_three_axes_300K_microohm_cm": 32, "current_weighted_mean_free_path_300K_nm": 5.0, "drude_lifetime_300K_fs": 6.4, "electronic_thermal_conductivity_by_wiedemann_franz_300K_W_per_m_K": 17, "plasma_energy_eV": 4.2, "plasma_energy_by_axis_eV": {"a": 6.2, "b": 2.4, "c": 2.9}, "root_mean_square_fermi_speed_1e6_m_per_s": 0.62, "states_of_both_spins_at_fermi_level_per_eV_per_atom": 0.45, "electron_phonon_coupling_lambda": 0.59, "transport_electron_phonon_coupling": 0.81, "phonon_energy_below_which_half_of_the_transport_coupling_lies_meV": 7.9, "phonon_energy_below_which_half_of_the_resistivity_at_77K_lies_meV": 6.5}, "ground_state": {"method": "r²SCAN", "program": "dft", "energy_above_hull_meV_per_atom": 0, "magnetic_order": "none"}, "notes_on_the_results": {"notes": ["In μΩ cm, the resistivity is 1207 times the transport coupling, λ_tr, over the square of the plasma energy in eV, times 0.98 for how fully 300 K excites the phonons, and times 0.79 for the rest: the current favours the states that scatter least, and the bands change within kT of the Fermi level. The rise with temperature and the value at 77 K are by Ziman's formula, which at 77 K lay 10 to 80% above the full Boltzmann equation in our tests.", "The wire is a square one along a, the best of three directions at right angles, whose walls scatter every electron diffusely. Wires in other directions may differ: in our two tests on cubic metals, they gave up to 7% more in NiAl, and about twice as much in ReO₃.", "The mean free path isn't scaled to the converged plasma energy, and its convergence with the mesh for the Fermi surface wasn't checked. With an eighth of the points on the mesh for the Fermi surface, the resistivity comes out within 1%, and the wire's differs by 1%. The full mesh's density of states is within 3% of the converged one. There were 2 runs, in which the phonons' mesh, the k-points and the Fermi surface's mesh stood for supercells of the following widths. At 11, 34 and 92 Å, the softest phonons depended much on their interpolation, and λ was 0.59. The run at 13, 39 and 105 Å gave this result. At q = (0, 0, 0.5), q = (0, 1, 0.5) and q = (0.5, 0.5, 0.5) in the reciprocal axes of the cell that is given, where a distortion would double the primitive cell, the phonons are merely interpolated, so an instability there could be missed.", "The remaining notes are on the crystal's structure and ground state.", "Learned potentials relaxed some other structures of this formula and put them higher, and DFT didn't calculate them, so one may still be lower."]}, "run_times": {"this_property": ["r²SCAN single point (4 atoms, 120 k-points): 6 s on 4 vCPUs (Intel Xeon).", "r²SCAN relaxation (4 atoms, 420 k-points, 3 steps): 13 s on 4 vCPUs (Intel Xeon).", "r²SCAN relaxation (4 atoms, 2,112 k-points, 3 steps): 11 s on 16 vCPUs (Intel Xeon).", "r²SCAN DFPT electron–phonon coupling with its ground state, Boltzmann resistivity and Eliashberg equations (4 atoms, 405 k-points, 15-point q-mesh, 7,680-point fine k- and q-mesh): 35 min on 16 vCPUs (Intel Xeon).", "r²SCAN DFPT electron–phonon coupling with its ground state, Boltzmann resistivity and Eliashberg equations (4 atoms, 972 k-points, 36-point q-mesh, 18,432-point fine k- and q-mesh): 12 min on 60 vCPUs (Intel Xeon).", "Together these used 21 vCPU-hours."]}}